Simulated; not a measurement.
{"formula": "RuSb2", "space_group": "Pnnm", "property": "point defect", "of": {"defect": "C on Sb's site"}, "method": {"name": "r²SCAN supercell at one k-point, searched from several starting structures in PBEsol, corrected for its size, and set against HSE06's band edges", "program": "VASP 6.6.1, with our DFT code for the band edges and the permittivity, and pydefect 0.10.1 for the correction", "known_error": "Twenty-four acceptors' levels were 0.26 eV from measured ones on average, and mostly too deep; formation energies were 0.5 eV off for Schottky and Frenkel pairs, nearly all in halides, and a like calculation of neutral oxygen vacancies was 0.8 eV off."}, "notes": ["Charges from +3 to −1 were calculated, in a supercell of 48 atoms whose images lie 11.1 Å apart. There, at one mean-value k-point, away from Γ, VASP relaxed 19 defect structures with PBEsol, and then, with r²SCAN, the best at each charge that the defect held. A relaxation stops, often at its first step in the second functional, once it is predicted to gain under 4 meV more in the first or 8 meV in the second, and that gain is counted. One that runs out of steps may have up to 50 meV left. The size correction (after Kumagai and Oba) uses a static permittivity of 31 to 36 by axis."], "caution": "Some of these results are doubtful; see the notes after them.", "values": {"host_band_gap_eV": 0.49, "stable_charges": [1, 0], "further_charges_may_be_stable": true, "transition_levels": [{"charges": "+1/0", "above_valence_band_eV": null, "below_conduction_band_eV": null}], "formation_energy_with_fermi_level_at_valence_band_top_eV": {"+3": 3.73, "+2": 3.27, "+1": 2.92, "0": null, "-1": 4.07}, "formation_energy_with_fermi_level_in_mid_gap_eV": 3.17, "growth_for_these_energies": {"favours_the_defect": "most", "chemical_potentials_from_elements_at_0_K_eV": {"C": 0.0, "Sb": -0.43}, "in_equilibrium_with": ["elemental C", "elemental Ru"]}}, "structure": {"cell": {"a": 5.979, "b": 6.714, "c": 3.214}, "sites": [["Ru", "2a", 0, 0, 0], ["Sb", "4g", 0.1825, 0.3588, 0]], "relaxed_in": "r²SCAN", "starting_structure": "a measured one from the Crystallography Open Database"}, "ground_state": {"method": "r²SCAN", "program": "our DFT code", "energy_above_hull_meV_per_atom": 0, "magnetic_order": "none"}, "notes_on_the_results": {"notes": ["Aligned by the mean electrostatic potential, HSE06's valence-band top lies 0.23 eV below r²SCAN's, and its conduction-band bottom 0.12 eV above r²SCAN's, whose gap is 0.14 eV with the supercell's settings. These values leave out spin–orbit coupling, which widens the ground state's gap by 0.03 eV. Unless it is said below, a deep level stays put while those edges move, so its depth changes by that edge's shift.", "The level (+1/0) isn't settled: at a charge of 0, not every starting structure settled in the search for a distortion that traps its electron. It isn't known whether the defect can turn negative.", "At a charge of +1, it has 2 Ru at 1.82 Å, where Sb had 3 Ru at 2.66 Å and 3 Sb at 2.89 to 3.21 Å (of which 1 Ru is now 4.31 Å away and 3 Sb are now 3.64 to 4.24 Å away), and lies 1.8 Å off the site.", "At a charge of −1 it or the atoms near it can rearrange, but the best such structure that was found misses being stable by 0.17 eV where it comes nearest: it has 2 Ru at 1.82 Å, where Sb had 3 Ru at 2.66 Å and 3 Sb at 2.89 to 3.21 Å (of which 1 Ru is now 4.33 Å away and 3 Sb are now 3.62 to 3.65 Å away), and lies 1.8 Å off the site.", "These further numbers aren't settled. A state at a charge of 0 isn't counted, since a carrier might trap itself more deeply. If it is counted, then by r²SCAN's own states, at +3, +2, +1, 0 and −1, (+1/0) lies 0.09 eV inside the conduction band.", "These numbers aren't settled, and are only for information. With the Fermi level at the valence-band top, the formation energy came out at 3.40 eV or less at a charge of 0. A bound isn't a run's energy, but that of the next charge with a weakly bound carrier added.", "At a charge of +3 and +2, where it isn't stable, the last carriers may be the band's own, which only so small a cell holds near the defect. Only the nearest neighbours are listed, so longer bonds may be left out.", "The remaining notes are on the crystal's structure and ground state.", "In r²SCAN, a gap as narrow as this crystal's is often half the real one, or less."]}, "run_times": {"this_property": ["Our DFT code, r²SCAN single point (6 atoms, 72 k-points): 6 s on 4 vCPUs (AMD EPYC).", "Our DFT code, HSE06 single point with band energies, 3 runs (6 atoms, 108 k-points): from 66 s (bands at 7 k-points) to 93 s (bands at 9 k-points) on 16 vCPUs (AMD EPYC), summing to 4.0 min.", "Our DFT code, r²SCAN single point with band energies (6 atoms, 225 k-points, bands at 4 k-points): 10 s on 4 vCPUs (AMD EPYC).", "Our DFT code, r²SCAN DFPT Γ-point phonons, permittivity and Born charges with their ground state (6 atoms, 300 k-points, further k-points of its own for the field's response): 67 s on 16 vCPUs (AMD EPYC).", "pydefect, finite-size charge corrections, 23 runs: 2 to 3 s each on 4 vCPUs, summing to 53 s.", "Its runs, timed or not, include those on the perfect crystal, and any on an element, but not those behind its hull of competing phases."]}}